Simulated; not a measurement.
{"formula": "C2H4N8O2Zn", "space_group": "C2/c", "property": "Bader charges", "method": {"name": "r²SCAN+rVV10, with Bader's analysis of the density", "program": "our DFT code", "known_error": "In our tests on over 100 crystals, our DFT code's and VASP's mean charges of an element differed by 0.01 e in the median, and by about 0.3 e at most, in perchlorates, where our DFT code's match a calculation with all the electrons."}, "notes": ["Sites are numbered by element in the order of the structure's list, and are given only where an element's atoms differ by 0.05 e or more.", "A Bader charge is not an oxidation state: in a salt it's usually smaller, and in an alloy it also counts how the atoms share the space.", "Our own script averages the atoms' charges, and gives any maximum of the density on a bond between two like atoms of a non-metal or metalloid to those atoms.", "The remaining notes are on the crystal's structure and ground state.", "The gap in r²SCAN+rVV10 is typically 20 to 30% too narrow, by our tests."], "values": {"mean_charges_e": {"Zn": 1.4, "C": 1.08, "O": -1.27, "N": -0.45, "H": 0.64}, "charges_of_unlike_sites_e": {"N1": -0.74, "N2": -0.71, "N3": -0.14, "N4": -0.2}, "mean_basin_volumes_Å3": {"Zn": 9.2, "C": 7.0, "O": 17.5, "N": 12.5, "H": 1.8}}, "structure": {"cell": {"a": 10.687, "b": 10.424, "c": 7.486, "beta": 127.69}, "sites": [["Zn", "4e", 0, 0.2138, 0.25], ["C", "8f", 0.0835, 0.4943, 0.3418], ["O", "8f", 0.005, 0.2211, 0.5284], ["N", "8f", 0.1638, 0.3842, 0.4025], ["N", "8f", 0.1755, 0.4093, 0.9759], ["N", "8f", 0.1834, 0.038, 0.8757], ["N", "8f", 0.1906, 0.0848, 0.42], ["H", "8f", 0.0458, 0.1504, 0.6367], ["H", "8f", 0.0771, 0.2686, 0.9779]], "relaxed_in": "r²SCAN+rVV10", "starting_structure": "a measured one from the Crystallography Open Database"}, "ground_state": {"method": "r²SCAN+rVV10", "program": "our DFT code", "energy_above_hull_meV_per_atom": 230, "magnetic_order": "none"}, "run_times": {"this_property": ["Our DFT code, r²SCAN+rVV10 single point with Bader charges (34 atoms, 5×5×5 k-mesh): 15 s on 16 vCPUs (AMD EPYC)."]}}